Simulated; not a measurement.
{"formula": "Mg3Ga9Al2", "space_group": "Immm", "property": "Bader charges", "method": {"name": "r²SCAN, with Bader's analysis of the density", "program": "our DFT code", "known_error": "In our tests on over 100 crystals, our DFT code's and VASP's mean charges of an element differed by 0.01 e in the median, and by about 0.3 e at most, in perchlorates, where our DFT code's match a calculation with all the electrons."}, "notes": ["Sites are numbered by element in the order of the structure's list, and are given only where an element's atoms differ by 0.05 e or more.", "A Bader charge is not an oxidation state: in a salt it's usually smaller, and in an alloy it also counts how the atoms share the space.", "Our own script averages the atoms' charges, and gives any maximum of the density on a bond between two like atoms of a non-metal or metalloid to those atoms.", "Electrons between the atoms, as in an electride, count as an atom's unless the density has a maximum there."], "values": {"mean_charges_e": {"Mg": 1.54, "Ga": -0.69, "Al": 0.81}, "charges_of_unlike_sites_e": {"Ga1": -0.68, "Ga2": -0.55, "Ga3": -0.84}, "mean_basin_volumes_Å3": {"Mg": 7.3, "Ga": 22.8, "Al": 13.6}}, "structure": {"cell": {"a": 4.002, "b": 10.645, "c": 11.953}, "sites": [["Mg", "2a", 0, 0, 0], ["Mg", "4i", 0, 0, 0.3019], ["Ga", "2d", 0.5, 0, 0.5], ["Ga", "8l", 0, 0.2903, 0.1502], ["Ga", "8l", 0, 0.3792, 0.3524], ["Al", "4h", 0, 0.1875, 0.5]], "relaxed_in": "r²SCAN", "starting_structure": "a calculated one from the Alexandria database"}, "ground_state": {"method": "r²SCAN", "program": "our DFT code", "energy_above_hull_meV_per_atom": 76, "magnetic_order": "none"}, "run_times": {"this_property": ["Our DFT code, r²SCAN single point with Bader charges (14 atoms, 375 k-points): 16 s on 16 vCPUs (AMD EPYC)."]}}